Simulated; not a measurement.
{"formula": "Cu2Sn2Cl7", "space_group": "C2/m", "property": "band gap", "method": {"name": "HSE06, without phonons or spin–orbit coupling, but for the values that name the coupling", "program": "dft", "known_error": "In our tests on 44 magnetic insulators of 3d metals, HSE06 missed the measured gap, mostly an edge of absorption, by 0.7 eV on average, and was usually too wide."}, "notes": ["Whether the gap is direct is judged in the zone of the magnetic cell, which is twice as large as the crystal's primitive cell and folds its bands.", "That is with the moments along c, and is only an estimate, since a magnet's band edges may be other states in the two methods.", "The remaining notes are on the crystal's structure and ground state.", "r²SCAN binds monovalent Cu in halides too weakly against divalent Cu and the metal, by 0.3 to 0.5 eV for each Cu atom in our tests against measurement. So it makes the real CuCl, CuBr and CuI unstable, and halides with less Cu too stable.", "r²SCAN+rVV10 can choose the wrong magnetic order, or give one to a crystal that really has none."], "caution": "The crystal's structure or ground state is in some doubt; see the notes after the results.", "values": {"band_gap_eV": 1.05, "gap_type": "indirect", "least_direct_gap_eV": 1.09, "band_gap_with_spin_orbit_eV": 1.04, "sizes_of_the_largest_moments_within_atomic_spheres_μB": {"Cu": 0.35, "Cl": 0.11}}, "structure": {"cell": {"a": 8.874, "b": 10.186, "c": 6.405, "beta": 98.68}, "sites": [["Cu", "4i", 0.2433, 0, 0.4462], ["Sn", "4g", 0, 0.2833, 0], ["Cl", "2c", 0, 0, 0.5], ["Cl", "4i", 0.3685, 0, 0.7927], ["Cl", "8j", 0.2124, 0.3154, 0.7302]], "relaxed_in": "r²SCAN+rVV10", "starting_structure": "a calculated one from the Alexandria database"}, "ground_state": {"method": "r²SCAN+rVV10", "program": "dft", "energy_above_hull_meV_per_atom": 76, "band_gap_eV": 0.22, "band_gap_with_spin_orbit_eV": 0.22, "magnetic_order": "antiferromagnetic"}, "notes_on_the_results": {"notes": ["The gap with spin–orbit coupling is HSE06's, less the 0.01 eV that the coupling takes from the gap in r²SCAN+rVV10 on this structure.", "The coupling changes the ground state's gap by at most a third, and on average narrows its direct gaps by under a third of the least one, so the bands are taken not to be inverted by it.", "The remaining notes are on the crystal's structure and ground state.", "The crystal's relaxation moved far from the starting structure."]}, "run_times": {"this_property": ["HSE06 single point with band energies, 2 runs (22 atoms, 16 k-points, spin-polarised): 43 s (bands at 5 k-points) and 1.9 min (bands at 3 k-points) on 16 vCPUs."]}}